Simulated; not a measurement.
{"formula": "BaCuFeF7", "space_group": "C2", "property": "electric field gradients and quadrupole couplings", "method": {"name": "r²SCAN+U (U = 3 eV on Cu and 2.5 eV on Fe)", "program": "dft", "known_error": "In our tests on 74 crystals, none a known magnet or with a U, 83 quadrupole couplings lay typically 10% from the measured ones, but small ones can be far off, and in four salts with nearly degenerate d orbitals Fe's Mössbauer splittings were mostly 1.6 to 3 times too large."}, "notes": ["The gradients are for atoms at rest. Vzz is the tensor's principal value of largest size. A coupling is the size of eQVzz/h, for the isotope's tabulated quadrupole moment Q (Stone, IAEA, INDC(NDS)-0833, 2021). A site's number counts its element's sites in the structure's order.", "The gradients are those of the magnetic state, whose order, uneven filling of the orbitals or slight distortion can give a site a gradient or an asymmetry that the structure's symmetry forbids. Where it makes a site's atoms differ, the largest is given. An NQR line leaves out the hyperfine field of that order, which would split it.", "The remaining notes are on the crystal's structure and ground state.", "In our tests on five chlorides and bromides, the gap in r²SCAN with a U was up to 1.5 eV too narrow. We have tested no fluoride, whose gap may be several eV too narrow.", "r²SCAN+U can choose the wrong magnetic order, or give one to a crystal that really has none.", "Where Cu is beyond divalent, the gap and the moments can be false: r²SCAN with a U gave both to LaCuO₃, whose films are paramagnetic metals (Wang et al., arXiv:2504.07369, 2025)."], "caution": "Some of these results are doubtful; see the notes after them.", "structure": {"cell": {"a": 10.688, "b": 9.943, "c": 5.63, "beta": 118.66}, "sites": [["Ba", "2a", 0, 0, 0], ["Ba", "2b", 0, 0.3686, 0.5], ["Cu", "4c", 0.1846, 0.7863, 0.6284], ["Fe", "4c", 0.1916, 0.5754, 0.1385], ["F", "2a", 0, 0.4905, 0], ["F", "2b", 0, 0.8662, 0.5], ["F", "4c", 0.1211, 0.6239, 0.7636], ["F", "4c", 0.125, 0.1416, 0.7621], ["F", "4c", 0.1306, 0.7375, 0.2358], ["F", "4c", 0.1328, 0.2261, 0.2664], ["F", "4c", 0.2456, 0.4786, 0.4742], ["F", "4c", 0.2511, 0.9068, 0.9762]], "relaxed_in": "r²SCAN+U (U = 3 eV on Cu and 2.5 eV on Fe)", "starting_structure": "a calculated one from the Alexandria database"}, "values": {"sites": {"Ba1": {"Vzz_1e21_V_per_m2": -4.79, "asymmetry": 0.95, "isotope": "137Ba", "quadrupole_coupling_size_MHz": 27.3, "highest_NQR_line_MHz": 15.6}, "Ba2": {"Vzz_1e21_V_per_m2": -5.38, "asymmetry": 0.48, "isotope": "137Ba", "quadrupole_coupling_size_MHz": 30.7, "highest_NQR_line_MHz": 15.9}, "Cu": {"Vzz_1e21_V_per_m2": 26.5, "asymmetry": 0.12, "Vzz_axis": "towards a neighbouring F", "isotope": "63Cu", "quadrupole_coupling_size_MHz": 141, "highest_NQR_line_MHz": 70.7}, "Fe": {"Vzz_1e21_V_per_m2": 0.62, "asymmetry": 0.76}, "F1": {"Vzz_1e21_V_per_m2": 7.72, "asymmetry": 0.2}, "F2": {"Vzz_1e21_V_per_m2": 10.6, "asymmetry": 0.28}, "F3": {"Vzz_1e21_V_per_m2": 7.5, "asymmetry": 0.79}, "F4": {"Vzz_1e21_V_per_m2": 6.42, "asymmetry": 0.39}, "F5": {"Vzz_1e21_V_per_m2": 7.71, "asymmetry": 0.72}, "F6": {"Vzz_1e21_V_per_m2": 10.2, "asymmetry": 0.33}, "F7": {"Vzz_1e21_V_per_m2": 5.42, "asymmetry": 0.53}, "F8": {"Vzz_1e21_V_per_m2": -4.31, "asymmetry": 0.85}}}, "ground_state": {"method": "r²SCAN+U", "program": "dft", "energy_above_hull_meV_per_atom": 0, "magnetic_order": "antiferromagnetic"}, "notes_on_the_results": {"notes": ["Among the atoms of Cu, Vzz lies along 2 different directions.", "By Löwdin's projections, Cu's d orbitals hold 9.15 electrons, and dxy + dx²−y² − (dxz + dyz)/2 − dz² is +0.80, with z along the axis of Vzz. These counts move charge from anions to cations, so they compare only between sites with like neighbours, and to about 0.03 electron. A positive imbalance makes Vzz more positive, but uneven p orbitals, which aren't counted, often outweigh it.", "Where the asymmetry is near 1, Vzz's sign and axis say little.", "The remaining notes are on the crystal's structure and ground state.", "The electrons with a U may settle in several states, and this is the lowest that a search found in this cell."]}, "run_times": {"this_property": ["r²SCAN+U single point with electric field gradients (40 atoms, 84 k-points, spin-polarised): 2.3 min on 16 vCPUs (AMD EPYC).", "r²SCAN+U single point (40 atoms, 84 k-points, spin-polarised): 3.1 min on 16 vCPUs (AMD EPYC).", "Together these used 87 vCPU-minutes."]}}